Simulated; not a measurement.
{"formula": "Co2Ge3S3", "space_group": "R-3", "property": "point defect", "of": {"defect": "Br on S's site", "site": ["S", "18f", 0.0538, 0.4529, 0.1002]}, "method": {"name": "HSE06 supercell at one k-point, with the atoms held where r²SCAN left them after a search in PBEsol, and corrected for its size", "program": "VASP 6.6.1, with our DFT code for the band gap and the permittivities, and pydefect 0.10.1 for the correction", "known_error": "Twenty donors' levels were 0.13 eV from measured ones on average, but the eight deeper than 0.1 eV were 0.3 off and the worst 1.2."}, "notes": ["Only the nearest neighbours are listed, so longer bonds may be left out.", "HSE06 may make the gap of a non-magnetic compound of Co far too wide, as it does pyrite's by over 1 eV, so levels may lie nearer one edge or both than is given."], "caution": "Some of these results are doubtful; see the notes after them.", "structure": {"cell": {"a": 11.304, "c": 13.877}, "sites": [["Co", "6c", 0, 0, 0.2447], ["Co", "18f", 0.0004, 0.4981, 0.7563], ["Ge", "18f", 0.0109, 0.8376, 0.3396], ["Ge", "18f", 0.0602, 0.4557, 0.6057], ["S", "18f", 0.0189, 0.8381, 0.8345], ["S", "18f", 0.0538, 0.4529, 0.1002]], "relaxed_in": "r²SCAN", "starting_structure": "a calculated one from the Materials Project"}, "values": {"host_band_gap_eV": 1.19}, "ground_state": {"method": "r²SCAN", "program": "our DFT code", "energy_above_hull_meV_per_atom": 0, "magnetic_order": "none"}, "notes_on_the_results": {"notes": ["Charges from +1 to −1 were calculated, in a supercell of 64 atoms whose images lie 11.3 Å apart. There, at one mean-value k-point, away from Γ, VASP relaxed eleven defect structures with PBEsol, and then, with r²SCAN, the best at each charge that the defect held. A relaxation stops, often at its first step in the second functional, once it is predicted to gain under 4 meV more in the first or 8 meV in the second, and that gain is counted. One that runs out of steps may have up to 50 meV left. The size correction (after Kumagai and Oba) uses a static permittivity of 22. Of two sites it is on the one that is lowest at a charge of +1, by 0.01 eV in PBEsol. Its other charges were started only there, and on another site its levels may differ.", "VASP then ran HSE06 on two of the defect's structures and on the perfect cell, with the atoms held. Those are the states that were stable in r²SCAN or might become so, and the hybrid hasn't tested any other charge. The valence-band top is the perfect cell's highest level, moved by r²SCAN's step from its k-point to the true top, and the gap of 1.2 eV is HSE06's by our DFT code.", "In a hybrid, at least one of this crystal's defects came out stable throughout the gap with its spin spread over many atoms. So the host's own atoms probably take moments in any cell that has spin, which then lies far too low beside those that were run without it. No charge or level here is settled.", "A carrier is widely spread in the hybrid. In so small a cell its exchange with itself and the size correction then make its level too deep, so that isn't settled.", "As the Fermi level rises through the gap, the defect's charge seems to go from +1 to 0. (+1/0) isn't settled, and came out 0.95 eV above the valence-band top and 0.24 eV below the conduction-band bottom. No negative state was found to be stable in the gap.", "Counting from the valence-band top, the study from r²SCAN's energies, in the same gap, has (+1/0) shallow, about 0.048 eV from the conduction-band bottom by a hydrogen-like model.", "At a charge of +1, it has 2 Co at 2.33 to 2.35 Å and 2 Ge at 2.57 to 2.83 Å, where S had 2 Co at 2.23 to 2.26 Å and 2 Ge at 2.38 to 2.56 Å. At a charge of 0, with one unpaired electron and 60% of the atoms' spin on four Co, it has 2 Co at 2.33 to 2.36 Å and 1 Ge at 2.58 Å, where S had 2 Co at 2.23 to 2.26 Å and 2 Ge at 2.38 to 2.56 Å (of which 1 Ge is now 2.85 Å away).", "At a charge of 0 a carrier has a wide orbital, which in so small a cell gains up to 0.13 eV too much by exchange with itself, so it may be bound that much less.", "At a charge of −1 the extra electrons spread widely from each of the search's usual starting structures that settled in PBEsol, whose conduction band lies too low. So four distorted starting structures were relaxed again at a k-point where that band lies 0.08 eV higher. None gave a settled structure with those electrons localised in the gap. A DX centre isn't ruled out.", "The remaining notes are on the crystal's structure and ground state.", "At its size, the gap in r²SCAN is typically 20 to 40% too narrow, by our tests, and can be under half the real one."]}, "run_times": {"this_property": ["Our DFT code, r²SCAN single point (32 atoms, 3×3×3 k-mesh): 19 s on 4 vCPUs (Intel Xeon 6975P-C).", "Our DFT code, HSE06 single point with band energies (32 atoms, 32 k-points, bands at 1 k-point): 2.2 min on 32 vCPUs (AMD EPYC).", "Our DFT code, HSE06 single point (32 atoms, 32 k-points): 4.6 min on 16 vCPUs (AMD EPYC).", "Our DFT code, r²SCAN single point with band energies (32 atoms, 54 k-points, bands at 4 k-points): 10 s on 16 vCPUs (AMD EPYC).", "Our DFT code, r²SCAN DFPT Γ-point phonons, permittivity and Born charges with their ground state (32 atoms, 54 k-points, further k-points of its own for the field's response): 10 s on one H100 GPU.", "pydefect, finite-size charge corrections, 11 runs: 1 to 2 s each on 4 vCPUs, summing to 21 s.", "Its runs, timed or not, include those on the perfect crystal, and the semilocal search for the defect's structures."]}}